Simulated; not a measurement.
{"case": "O as an interstitial at the interface of CoSi₂(111) on Si(111), type A", "method": "The results below are calculated by density functional theory, and not measured. Each follows the name of its functional. The learned potential PET-MAD relaxed 155 starting structures. From its lowest, the roomiest holes, forms found in other regions and displacements of the best, r²SCAN in our DFT code (PAW, 500 eV, Gaussian smearing of 0.1 eV) relaxed 28 to 0.02 eV/Å on a shifted 3×3 k-mesh, and gave the listed sites' values on 6×6. The slab has a dipole correction. Its two ends are held, at the distance that PET-MAD's relaxation or else the clean cell gave, unless r²SCAN's stress across it was over 0.3 GPa and so reset that. HSE06, also in our DFT code, ran on the whole cell at r²SCAN's structures. Its value is its difference from r²SCAN on 4×4, added to r²SCAN's. Taking that on 3×3 instead moves the energies and shifts that are given by up to 0.01 eV. For 4 of HSE06's sites our DFT code warned that a state with a gap or unpaired electrons might lie lower, which wasn't pursued. Band edges are the bulk crystal's in the same functional, placed in the cell by the potential at its atoms. For the lower density, only each region's lowest site, and any undistorted rival of a distorted one, were relaxed again by r²SCAN in a wider cell, with spin where they had it and values on 3×3. The meshes leave a change of under about 0.03 eV between the densities unresolved. A site has spin only where a moment is given. Nothing has spin–orbit coupling.", "check_against_measurements": "This method failed its check against measurements: r²SCAN missed 14 segregation and partition energies at silicides and germanides by 0.46 eV (root mean square), against 0.28 eV for guessing zero, though nearly all of those rest on one study each and about half weren't at equilibrium. Its shifts at the lowest site missed 22 measured changes in the effective barrier, mostly at unknown densities of dopant, by 0.26 eV, against 0.29 eV for guessing no change, and had the right sign for only 11 of the 15 that were 0.1 eV or more. No measurement tested the segregation energy from the semiconductor's interior, which site is lowest, the barriers themselves, or any value in HSE06 or at the lower density.", "numerical_checks": "In 24 cases at contacts, r²SCAN single points in VASP came within 0.08 eV of our DFT code's for one segregation energy each and any shift, and a finer k-mesh moved those by up to 0.04 eV. A longer search found no lower site for that energy but for a form of Se in Si that only a dense sheet can take. A slab thinner by a fifth moved four dopants' energies at one contact by up to 0.07 eV from the semiconductor's interior and 0.13 eV from the metal's.", "limits": "This is one ordered interface at 0 K, with one dopant atom in each cell. It has no steps, dislocations, vacancies, clusters or second phases, which can dominate a real sample, and nothing tests whether so much of the dopant would dissolve.", "interface": "Calculated figures here are r²SCAN's, unless another method is named. CoSi₂ (fluorite type, space group Fm-3m, with a = 5.32 Å before straining) is laid with its (111) face on Si(111), and its [1 0 −1] direction along the semiconductor's [1 0 −1]. The semiconductor has r²SCAN's own lattice, and the contact is strained to fit it, by +2.4% both along that direction and across it. That leaves it under a mean tension of 5.6 GPa, which a relaxed film lacks. That stress lowers a dopant's energy inside the contact by about 0.18 eV for each 5 Å³ that it adds, and does the opposite for one that shrinks the crystal. The Si ends in a plane of 4 Si. The next plane has 4 Si, and the one over it 4 Co. The bonds from the semiconductor to the contact, up to 1.2 times the sum of the covalent radii, are 4 Si–Si of 2.61 Å and 4 Si–Co of 2.33 Å. In type A the two crystals have the same orientation. Each Co atom at the interface has eight Si neighbours. The silicide has slid about 0.4 Å off the symmetric site, so the Si–Co bonds lean by 10°. The slab has 29 Å of the semiconductor under 16 Å of the contact. The contact's far face is held on the strained crystal's sites, and is bare. Hydrogen closes every bond of the semiconductor's far face. The learned potential PET-MAD searched over where each crystal ends and how the two lie, with single atoms of Co and Si added or removed, and r²SCAN relaxed 4 of its lowest structures. The lowest of those was taken. Short anneals with that potential then found no lower arrangement of the same atoms. The search may have missed a lower structure, and kept only abrupt ones, so any mixing or further reaction of the two crystals is left out. The structure wasn't compared with a measured one.", "definitions": "The segregation energy is that of the cell with O on the lowest site found at the interface, less that with it on the lowest found in one side's interior, both as an interstitial. It is negative where the dopant prefers the interface, which reaches from about 3.1 Å under the boundary to 2.9 Å over it. The boundary is the height at which Si, below, meets CoSi₂. The energies in sites count from that lowest site at the interface. Every cell is neutral and has one dopant, so in an interior too the dopants form a sheet. Its carriers can pass to the other side, 1 to 2 nm away, so that reference isn't a bulk crystal's at a set Fermi level. The shift is the doped cell's barrier for electrons less the clean cell's, from the electrostatic potential at the deep atoms of each side, so that it includes any band bending in the first 1 to 2 nm. The barrier for holes changes by as much the other way. A barrier lies between the Fermi level and a band edge of bulk Si, and is negative where the Fermi level is in that band. O was also tried in place of Co or Si, with DFT only where the potential put that near the lowest. Sites that replace different atoms are compared at the chemical potentials that the crystals Si and CoSi₂ set.", "warnings": ["In r²SCAN the fit leaves CoSi₂ under a mean tension of 5.6 GPa, which can move a misfitting dopant's energy there by tenths of an eV from a relaxed film's.", "Some of these results are doubtful; see the notes after them."], "dopant_density_in_1e14_per_cm2": 1.95, "segregation_energy_eV": {"from the interior of Si": {"r2SCAN": -0.25, "HSE06": -0.37}, "from the interior of CoSi₂": {"r2SCAN": -1.58, "HSE06": -1.53}}, "electron_barrier_shift_eV": {"r2SCAN": -0.09, "HSE06": -0.09}, "lowest_site_at_the_interface": {"relaxed_in": "r2SCAN", "place": "the interface", "sort": "as an interstitial", "height_over_the_boundary_A": -1.0, "neighbours": "3 Si at 1.71 to 1.81 Å"}, "partition_energy_eV": {"inside CoSi₂ less inside Si": {"r2SCAN": 1.33, "HSE06": 1.16}}, "barriers_eV": {"r2SCAN": {"clean": {"for electrons": 0.26, "for holes": 0.51}, "doped": {"for electrons": 0.17, "for holes": 0.6}}, "HSE06": {"clean": {"for electrons": 0.3, "for holes": 0.86}, "doped": {"for electrons": 0.21, "for holes": 0.95}}}, "at_a_lower_density_in_r2SCAN": {"dopant_density_in_1e14_per_cm2": 0.65, "segregation_energy_eV": {"from the interior of Si": -0.6, "from the interior of CoSi₂": -1.87}, "electron_barrier_shift_eV": -0.04, "neighbours_at_the_interface": "3 Si at 1.73 to 1.83 Å"}, "sites": [{"relaxed_in": "r2SCAN", "place": "the interior of Si", "sort": "as an interstitial", "height_over_the_boundary_A": -15.7, "neighbours": "2 Si at 1.61 Å", "counts_as_the_interface": false, "energy_eV": {"r2SCAN": 0.25, "HSE06": 0.37}}, {"relaxed_in": "r2SCAN", "place": "the interface", "sort": "as an interstitial", "height_over_the_boundary_A": -3.1, "neighbours": "2 Si at 1.62 to 1.64 Å", "counts_as_the_interface": true, "energy_eV": {"r2SCAN": 0.1}, "electron_barrier_shift_eV": {"r2SCAN": -0.05}}, {"relaxed_in": "r2SCAN", "place": "the interface", "sort": "as an interstitial", "height_over_the_boundary_A": -1.8, "neighbours": "2 Si at 1.65 Å", "counts_as_the_interface": true, "energy_eV": {"r2SCAN": 0.29}, "electron_barrier_shift_eV": {"r2SCAN": 0.0}}, {"relaxed_in": "r2SCAN", "place": "the interface", "sort": "as an interstitial", "height_over_the_boundary_A": -1.0, "neighbours": "3 Si at 1.71 to 1.81 Å", "counts_as_the_interface": true, "energy_eV": {"r2SCAN": 0.0, "HSE06": 0.0}, "electron_barrier_shift_eV": {"r2SCAN": -0.09, "HSE06": -0.09}}, {"relaxed_in": "r2SCAN", "place": "the interface", "sort": "as an interstitial", "height_over_the_boundary_A": -0.9, "neighbours": "3 Si at 1.70 to 1.81 Å", "counts_as_the_interface": true, "energy_eV": {"r2SCAN": 0.1, "HSE06": 0.09}, "electron_barrier_shift_eV": {"r2SCAN": -0.11, "HSE06": -0.1}}, {"relaxed_in": "r2SCAN", "place": "the interior of CoSi₂", "sort": "in place of Co", "height_over_the_boundary_A": 7.4, "neighbours": "2 Si at 1.68 to 1.69 Å", "replaces_atom": 113, "moved_off_that_site_A": 1.2, "counts_as_the_interface": false, "energy_eV": {"r2SCAN": 1.58}}, {"relaxed_in": "r2SCAN", "place": "the interior of CoSi₂", "sort": "as an interstitial", "height_over_the_boundary_A": 7.7, "neighbours": "2 Si at 1.68 Å and 2 Co at 2.03 Å", "counts_as_the_interface": false, "energy_eV": {"r2SCAN": 1.6}}, {"relaxed_in": "r2SCAN", "place": "the interior of CoSi₂", "sort": "as an interstitial", "height_over_the_boundary_A": 10.1, "neighbours": "2 Si at 1.68 Å and 2 Co at 2.02 Å", "counts_as_the_interface": false, "energy_eV": {"r2SCAN": 1.58, "HSE06": 1.53}}], "change_in_an_electrons_potential_energy": {"about": "In r²SCAN, with the dopant on that lowest site: the median over the other atoms in slices of 4 Å, against the deep atoms of Si.", "height_over_the_boundary_A": [-30, -27, -22, -17, -14, -10, -6, -1, 2, 6, 10, 14, 17], "eV": [0.0, 0.0, 0.0, 0.0, 0.0, 0.0, -0.01, 0.14, 0.11, 0.09, 0.09, 0.09, 0.09]}, "structures": {"about": "Cartesian positions in Å, both relaxed in r²SCAN. The doped one has the lowest site at the interface, and began from PET-MAD's relaxed structure. Atoms count from 1.", "cell": [[7.6993, 0.0, 0.0], [-3.8496, 6.6678, 0.0], [0.0, 0.0, 61.8573]], "boundary_z": 38.2, "held_atoms": [1, 2, 8, 9, 15, 16, 22, 23, 29, 30, 31, 32, 120, 122, 123, 131, 133, 134, 142, 144, 145, 153, 155, 156], "clean": ["Si -1.918 3.330 7.995", "Si 0.006 4.441 8.755", "Si 0.004 4.441 11.109", "Si 1.928 5.553 11.896", "Si 1.926 5.554 14.252", "Si -3.850 6.665 15.038", "Si -3.852 6.666 17.396", "Si -3.843 6.663 7.995", "Si 1.931 1.107 8.755", "Si 1.929 1.107 11.109", "Si 3.853 2.219 11.896", "Si 3.850 2.220 14.252", "Si -1.925 3.331 15.038", "Si -1.927 3.332 17.396", "Si 1.931 3.330 7.995", "Si 3.856 4.441 8.755", "Si 3.854 4.441 11.109", "Si -1.921 5.553 11.896", "Si -1.924 5.554 14.252", "Si 0.000 6.665 15.038", "Si -0.002 6.666 17.395", "Si 0.006 6.663 7.995", "Si 5.781 1.107 8.755", "Si 5.779 1.108 11.109", "Si 0.003 2.219 11.896", "Si 0.001 2.220 14.252", "Si 1.925 3.331 15.038", "Si 1.923 3.332 17.396", "H -1.919 3.330 6.500", "H -3.844 6.664 6.500", "H 1.931 3.329 6.500", "H 0.006 6.664 6.500", "Si 1.922 1.110 18.181", "Si 1.919 1.111 20.539", "Si 3.844 2.222 21.325", "Si 3.841 2.223 23.682", "Si -1.934 3.335 24.468", "Si -1.936 3.336 26.825", "Si -0.011 4.447 27.611", "Si -0.012 4.449 29.969", "Si 1.912 5.561 30.754", "Si -0.003 4.444 18.182", "Si -0.005 4.444 20.539", "Si 1.919 5.556 21.325", "Si 1.917 5.557 23.682", "Si -3.859 6.669 24.468", "Si -3.860 6.670 26.825", "Si 1.913 1.113 27.611", "Si 1.912 1.115 29.969", "Si 3.837 2.227 30.754", "Si 5.771 1.110 18.181", "Si 5.769 1.111 20.539", "Si -0.006 2.222 21.325", "Si -0.008 2.223 23.682", "Si 1.916 3.335 24.468", "Si 1.914 3.336 26.825", "Si 3.838 4.447 27.611", "Si 3.837 4.449 29.969", "Si -1.938 5.561 30.754", "Si 3.847 4.444 18.182", "Si 3.844 4.444 20.539", "Si -1.931 5.556 21.325", "Si -1.933 5.557 23.682", "Si -0.009 6.669 24.468", "Si -0.011 6.669 26.825", "Si 5.763 1.113 27.611", "Si 5.762 1.115 29.969", "Si -0.013 2.227 30.754", "Si 1.914 5.564 33.113", "Si -0.011 0.008 33.895", "Si 3.776 6.631 36.254", "Si 1.899 1.107 37.165", "Si 0.305 0.221 39.043", "Si 3.839 2.230 33.113", "Si -1.936 3.342 33.895", "Si 5.701 3.297 36.254", "Si -0.026 4.441 37.165", "Si -1.620 3.554 39.043", "Si -1.935 5.564 33.113", "Si 3.839 0.008 33.895", "Si -0.073 6.630 36.254", "Si 5.748 1.107 37.165", "Si 4.155 0.220 39.043", "Si -0.010 2.230 33.113", "Si 1.914 3.342 33.895", "Si 1.852 3.297 36.254", "Si 3.823 4.441 37.165", "Si 2.230 3.554 39.043", "Co 4.144 4.660 39.467", "Si 4.146 4.662 41.868", "Si 0.280 2.428 40.339", "Co 2.226 5.775 42.581", "Si 2.256 5.758 44.889", "Si -1.622 3.551 43.322", "Co 6.068 1.326 39.467", "Si 6.071 1.328 41.868", "Si -1.645 5.762 40.339", "Co 4.151 2.441 42.581", "Si 4.181 2.424 44.889", "Si 0.303 0.217 43.322", "Co 0.294 4.660 39.467", "Si 0.297 4.662 41.868", "Si 4.129 2.428 40.339", "Co -1.624 5.775 42.581", "Si -1.594 5.758 44.889", "Si 2.228 3.551 43.322", "Co 2.219 1.326 39.467", "Si 2.221 1.328 41.868", "Si 2.205 5.762 40.339", "Co 0.301 2.441 42.581", "Si 0.331 2.424 44.889", "Si 4.153 0.217 43.322", "Co 4.182 0.200 45.617", "Si 4.180 0.199 47.913", "Si 4.183 4.644 46.325", "Co 2.259 1.308 48.629", "Si 2.256 1.310 50.935", "Si 2.263 5.751 49.333", "Co 0.334 2.420 51.631", "Si 0.346 2.414 53.923", "Si 4.185 0.196 52.371", "Co -1.579 3.525 54.640", "Si 2.271 1.302 55.357", "Co 2.257 3.534 45.617", "Si 2.255 3.533 47.913", "Si 6.108 1.310 46.325", "Co 0.334 4.642 48.629", "Si 0.331 4.644 50.935", "Si 4.188 2.417 49.333", "Co -1.591 5.754 51.631", "Si -1.578 5.748 53.923", "Si 2.261 3.529 52.371", "Co 0.346 0.191 54.640", "Si 0.346 4.636 55.357", "Co 0.332 0.200 45.617", "Si 0.330 0.199 47.913", "Si 0.334 4.644 46.325", "Co 6.109 1.308 48.629", "Si 6.106 1.310 50.935", "Si -1.587 5.751 49.333", "Co 4.183 2.420 51.631", "Si 4.196 2.414 53.923", "Si 0.336 0.195 52.371", "Co 2.271 3.525 54.640", "Si 6.120 1.302 55.357", "Co -1.593 3.534 45.617", "Si -1.595 3.533 47.913", "Si 2.259 1.310 46.325", "Co 4.184 4.642 48.629", "Si 4.181 4.644 50.935", "Si 0.338 2.417 49.333", "Co 2.259 5.754 51.631", "Si 2.271 5.748 53.923", "Si -1.589 3.529 52.371", "Co 4.196 0.191 54.640", "Si 4.196 4.636 55.357"], "doped": ["Si -1.918 3.330 7.942", "Si 0.006 4.441 8.702", "Si 0.001 4.441 11.057", "Si 1.924 5.553 11.844", "Si 1.920 5.553 14.202", "Si -3.856 6.665 14.988", "Si -3.861 6.665 17.346", "Si -3.843 6.663 7.942", "Si 1.931 1.107 8.702", "Si 1.925 1.107 11.057", "Si 3.849 2.219 11.844", "Si 3.845 2.219 14.202", "Si -1.931 3.331 14.988", "Si -1.936 3.331 17.346", "Si 1.931 3.330 7.942", "Si 3.856 4.441 8.702", "Si 3.850 4.441 11.057", "Si -1.925 5.553 11.845", "Si -1.930 5.553 14.202", "Si -0.006 6.665 14.988", "Si -0.011 6.665 17.346", "Si 0.006 6.663 7.942", "Si 5.781 1.107 8.702", "Si 5.775 1.107 11.057", "Si -0.001 2.219 11.845", "Si -0.005 2.219 14.202", "Si 1.919 3.331 14.988", "Si 1.914 3.331 17.346", "H -1.919 3.330 6.447", "H -3.844 6.664 6.447", "H 1.931 3.329 6.447", "H 0.006 6.664 6.448", "Si 1.913 1.109 18.132", "Si 1.908 1.109 20.490", "Si 3.831 2.220 21.278", "Si 3.826 2.221 23.637", "Si -1.949 3.333 24.420", "Si -1.954 3.334 26.777", "Si -0.032 4.444 27.571", "Si -0.039 4.444 29.931", "Si 1.890 5.558 30.700", "Si -0.012 4.443 18.132", "Si -0.017 4.443 20.490", "Si 1.906 5.554 21.278", "Si 1.901 5.555 23.637", "Si -3.873 6.667 24.421", "Si -3.878 6.668 26.779", "Si 1.894 1.111 27.571", "Si 1.890 1.112 29.931", "Si 3.818 2.225 30.709", "Si 5.762 1.109 18.133", "Si 5.757 1.109 20.491", "Si -0.018 2.221 21.276", "Si -0.023 2.221 23.634", "Si 1.899 3.332 24.424", "Si 1.894 3.333 26.782", "Si 3.820 4.445 27.563", "Si 3.816 4.445 29.919", "Si -1.966 5.557 30.718", "Si 3.837 4.442 18.133", "Si 3.832 4.443 20.491", "Si -1.943 5.555 21.276", "Si -1.948 5.555 23.634", "Si -0.025 6.666 24.424", "Si -0.030 6.666 26.782", "Si 5.745 1.112 27.562", "Si 5.740 1.112 29.918", "Si -0.039 2.219 30.718", "Si 1.889 5.561 33.055", "Si -0.035 0.006 33.864", "Si 3.440 6.461 36.175", "Si 2.242 1.326 37.295", "Si 0.373 0.254 38.992", "Si 3.821 2.230 33.067", "Si -1.961 3.338 33.876", "Si 5.685 3.308 36.242", "Si -0.024 4.461 37.158", "Si -1.590 3.566 39.038", "Si -1.960 5.554 33.079", "Si 3.813 0.007 33.840", "Si -0.073 6.635 36.187", "Si 5.632 1.114 37.146", "Si 4.190 0.232 39.080", "Si -0.041 2.230 33.079", "Si 1.892 3.338 33.838", "Si 1.842 3.333 36.185", "Si 3.762 4.370 37.148", "Si 2.261 3.571 39.081", "Co 4.171 4.678 39.457", "Si 4.179 4.675 41.858", "Si 0.319 2.429 40.319", "Co 2.258 5.787 42.572", "Si 2.285 5.769 44.881", "Si -1.581 3.568 43.321", "Co 6.103 1.335 39.457", "Si 6.103 1.341 41.858", "Si -1.621 5.789 40.319", "Co 4.199 2.463 42.608", "Si 4.213 2.436 44.902", "Si 0.332 0.229 43.312", "Co 0.321 4.671 39.457", "Si 0.329 4.675 41.857", "Si 4.202 2.465 40.367", "Co -1.596 5.784 42.572", "Si -1.563 5.768 44.888", "Si 2.261 3.564 43.321", "Co 2.321 1.380 39.548", "Si 2.269 1.349 41.897", "Si 2.249 5.784 40.327", "Co 0.328 2.451 42.572", "Si 0.361 2.436 44.887", "Si 4.187 0.230 43.322", "Co 4.210 0.209 45.617", "Si 4.203 0.207 47.912", "Si 4.211 4.655 46.322", "Co 2.283 1.317 48.630", "Si 2.264 1.313 50.937", "Si 2.286 5.761 49.333", "Co 0.342 2.422 51.630", "Si 0.346 2.414 53.923", "Si 4.194 0.197 52.372", "Co -1.579 3.525 54.640", "Si 2.271 1.302 55.357", "Co 2.284 3.545 45.616", "Si 2.278 3.543 47.912", "Si 6.137 1.320 46.321", "Co 0.358 4.650 48.631", "Si 0.341 4.648 50.935", "Si 4.211 2.428 49.330", "Co -1.583 5.756 51.630", "Si -1.578 5.748 53.923", "Si 2.268 3.531 52.372", "Co 0.346 0.191 54.640", "Si 0.346 4.636 55.357", "Co 0.363 0.211 45.610", "Si 0.353 0.209 47.908", "Si 0.365 4.656 46.325", "Co 6.132 1.318 48.626", "Si 6.116 1.312 50.932", "Si -1.564 5.760 49.332", "Co 4.192 2.421 51.629", "Si 4.196 2.414 53.923", "Si 0.343 0.197 52.371", "Co 2.271 3.525 54.640", "Si 6.121 1.302 55.357", "Co -1.558 3.547 45.619", "Si -1.571 3.543 47.913", "Si 2.287 1.321 46.325", "Co 4.208 4.653 48.627", "Si 4.189 4.647 50.934", "Si 0.361 2.425 49.332", "Co 2.267 5.756 51.631", "Si 2.271 5.748 53.923", "Si -1.581 3.530 52.369", "Co 4.196 0.191 54.640", "Si 4.196 4.636 55.357", "O 0.763 0.480 37.237"]}, "notes_on_the_results": {"warnings": ["In r²SCAN the segregation energy from Si changes by −0.35 eV at the lower density, so the main value isn't a lone dopant's.", "In r²SCAN the segregation energy from CoSi₂ changes by −0.29 eV at the lower density, so the main value isn't a lone dopant's."]}, "run_times": ["r²SCAN relaxation in our DFT code, 33 runs (156 to 157 atoms): 132 to 695 s each on 16 vCPUs (AMD EPYC).", "search of the dopant's sites with the learned potential PET-MAD (156 atoms): 596 s on 16 vCPUs (AMD EPYC).", "r²SCAN single point in our DFT code, 23 runs (2 to 157 atoms): 3 to 586 s each on 16 vCPUs (AMD EPYC, Intel Xeon).", "HSE06 single point in our DFT code, 10 runs (156 to 157 atoms): 228 to 614 s each on 32 vCPUs (AMD EPYC, Intel Xeon).", "r²SCAN relaxation in our DFT code, 4 runs (468 to 469 atoms): 793 to 882 s each on 32 vCPUs (AMD EPYC).", "r²SCAN single point in our DFT code, 4 runs (468 to 469 atoms): 375 to 718 s each on 32 vCPUs (AMD EPYC).", "r²SCAN band edges of a bulk crystal in our DFT code, 2 runs (2 atoms): 5 s each on 16 vCPUs (AMD EPYC).", "HSE06 band edges of a bulk crystal in our DFT code (2 atoms): 7 s on 16 vCPUs (AMD EPYC)."]}